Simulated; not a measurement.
{"material": "amorphous GaInO₃ on SiGe₃", "family": "amorphous insulators on silicon, germanium and other cubic channels", "design": {"channel": "SiGe3", "host": "Ga", "guest": "In", "share": 0.5, "nitrogen": 0}, "what": "one cell of amorphous GaInO₃", "formula": "Ga24In24O72", "method": "Quenched from the melt with the learned potential PET-MAD, which also gave the vibrations, and relaxed with its cell in r²SCAN (our DFT code). The gap with vibrations is from one snapshot, so its difference from the gap at rest is noisy. A gap is at Γ. It passes over one filled level for every 20 anions, and up to as many empty ones that are spread over fewer than ten atoms. The optical permittivity is from r²SCAN in VASP.", "check_against_measurements": {"summary": "This method failed its check, against internal photoemission from one group on 12 channels and photoemission from seven groups on silicon. Between channels, a change in the insulator's conduction edge over the channel's valence edge was 0.68 eV off (root mean square), where 0.5 was allowed and predicting no change gives 0.70. A change of insulator was 0.69 eV off for electrons, against 0.64, and 0.87 for holes, against 0.92. Without silica, both were about twice as far off as predicting no change. Against internal photoemission, the conduction edges of insulators other than silica lay 0.5 eV too low on silicon, on average, and 0.5 eV too high on germanium. Barriers for holes were 0.7 eV too high on average, and Al₂O₃'s and HfO₂'s on silicon 0.9 to 2.3 eV too high. Nine of the alloy channels weren't compared, SiGe among them. The channel's gap, which the barrier for electrons subtracts, is unchecked, as are the density, the permittivity and the bonds.", "properties": {}}, "caveats": ["By our own rule, a cell is partly crystallised if its cations' strongest Bragg peak is over half a perfect crystal's. Glassy ones have 0.15 to 0.4 of it, and some lie between.", "The hybrid's gaps of these glasses can miss those of real films by about 2 eV either way. Silica's is 9.9 eV against a measured 8.9 (Afanas'ev and Stesmans, 2000)."], "quench_ps": 14.4, "partly_crystallised": false, "density_g_cm3": 5.891, "optical_permittivity_zz": 3.867, "gap_ev": {"r2scan": 1.79, "hse06": 2.859, "dielectric_dependent_pbe0": 3.669, "dielectric_dependent_pbe0_with_vibrations": 3.509}, "cations": {"Ga": {"anions_around": 4.375, "median_bond_angstrom": 1.885}, "In": {"anions_around": 5.417, "median_bond_angstrom": 2.152}}, "largest_force_left_ev_angstrom": 0.069, "structure_from_learned_potential": {"lattice_angstrom": [[11.638, 0.0, 0.0], [0.0, 11.638, 0.0], [0.0, 0.0, 11.638]], "sites_fractional": [["O", 0.1085, 0.4492, 0.4108], ["O", 0.9993, 0.1284, 0.2995], ["O", 0.5078, 0.7743, 0.3169], ["O", 0.5542, 0.4769, 0.7103], ["O", 0.9155, 0.6702, 0.9525], ["Ga", 0.6532, 0.2379, 0.5111], ["Ga", 0.0803, 0.3647, 0.0765], ["O", 0.6235, 0.9961, 0.4025], ["O", 0.9386, 0.342, 0.3013], ["In", 0.5372, 0.4785, 0.1608], ["O", 0.5759, 0.7673, 0.5242], ["O", 0.5723, 0.5242, 0.3452], ["Ga", 0.8444, 0.7611, 0.2424], ["O", 0.1764, 0.6959, 0.0468], ["Ga", 0.4705, 0.4162, 0.4031], ["O", 0.6717, 0.1956, 0.9269], ["Ga", 0.6304, 0.7236, 0.0415], ["O", 0.1441, 0.5291, 0.6142], ["O", 0.2313, 0.7542, 0.4945], ["Ga", 0.8538, 0.2083, 0.3095], ["Ga", 0.6936, 0.8047, 0.6309], ["In", 0.1395, 0.2149, 0.6703], ["Ga", 0.3852, 0.7224, 0.2349], ["In", 0.4275, 0.3625, 0.654], ["Ga", 0.02, 0.0809, 0.4577], ["O", 0.5032, 0.2845, 0.4927], ["O", 0.0098, 0.8196, 0.1272], ["O", 0.1669, 0.3122, 0.2156], ["Ga", 0.2678, 0.8928, 0.5926], ["O", 0.1588, 0.0091, 0.1489], ["In", 0.2235, 0.7786, 0.834], ["O", 0.8037, 0.1417, 0.1656], ["O", 0.0624, 0.9313, 0.4749], ["In", 0.9775, 0.91, 0.6502], ["O", 0.1236, 0.6271, 0.8264], ["Ga", 0.7756, 0.9705, 0.4245], ["In", 0.134, 0.0866, 0.9833], ["O", 0.8541, 0.1119, 0.4555], ["O", 0.3573, 0.1479, 0.3033], ["O", 0.8976, 0.8333, 0.7899], ["Ga", 0.8586, 0.6751, 0.4982], ["Ga", 0.958, 0.3738, 0.8375], ["In", 0.3528, 0.0603, 0.777], ["In", 0.3505, 0.0245, 0.1728], ["O", 0.0776, 0.517, 0.1533], ["In", 0.3359, 0.2994, 0.9143], ["O", 0.7257, 0.4448, 0.8861], ["O", 0.6478, 0.3402, 0.1188], ["O", 0.3764, 0.6922, 0.8549], ["O", 0.5248, 0.8379, 0.0305], ["In", 0.2435, 0.5698, 0.4652], ["O", 0.4844, 0.4088, 0.972], ["In", 0.811, 0.5336, 0.0193], ["Ga", 0.5899, 0.981, 0.0185], ["In", 0.4821, 0.5519, 0.8562], ["O", 0.3113, 0.8518, 0.1855], ["O", 0.8873, 0.2335, 0.8186], ["O", 0.7589, 0.8039, 0.1026], ["O", 0.3924, 0.4919, 0.5134], ["O", 0.6875, 0.128, 0.6287], ["In", 0.9723, 0.9977, 0.1855], ["Ga", 0.629, 0.3407, 0.9566], ["O", 0.1435, 0.8578, 0.6955], ["In", 0.7297, 0.4851, 0.6983], ["O", 0.2293, 0.4051, 0.0183], ["O", 0.0261, 0.2215, 0.0315], ["O", 0.9845, 0.7261, 0.586], ["O", 0.3278, 0.1814, 0.0666], ["O", 0.3646, 0.8857, 0.7275], ["O", 0.1419, 0.1845, 0.45], ["In", 0.3216, 0.1401, 0.4787], ["O", 0.698, 0.2425, 0.3565], ["O", 0.8116, 0.8792, 0.55], ["O", 0.7571, 0.7025, 0.3723], ["In", 0.8618, 0.8588, 0.9624], ["Ga", 0.0874, 0.2954, 0.3497], ["O", 0.1096, 0.3595, 0.7947], ["O", 0.4508, 0.2191, 0.7798], ["Ga", 0.5133, 0.8914, 0.4365], ["O", 0.2489, 0.0581, 0.6248], ["O", 0.8554, 0.9133, 0.2963], ["O", 0.22, 0.1619, 0.8442], ["O", 0.2863, 0.2805, 0.5897], ["O", 0.7447, 0.343, 0.5889], ["Ga", 0.08, 0.7768, 0.4592], ["Ga", 0.3146, 0.2658, 0.2021], ["O", 0.4175, 0.3763, 0.2546], ["In", 0.8573, 0.2061, 0.6402], ["Ga", 0.0134, 0.4561, 0.5592], ["Ga", 0.1852, 0.4962, 0.7642], ["Ga", 0.604, 0.6704, 0.3951], ["O", 0.2794, 0.6175, 0.2932], ["O", 0.4925, 0.01, 0.8883], ["O", 0.9985, 0.0879, 0.634], ["In", 0.2557, 0.5489, 0.1222], ["Ga", 0.1751, 0.8513, 0.094], ["O", 0.6651, 0.5857, 0.1063], ["O", 0.8939, 0.5214, 0.4782], ["In", 0.9698, 0.5233, 0.3089], ["O", 0.9832, 0.7069, 0.3576], ["O", 0.6268, 0.8975, 0.734], ["O", 0.9993, 0.3049, 0.5883], ["O", 0.6153, 0.6787, 0.8857], ["O", 0.4252, 0.6158, 0.1182], ["Ga", 0.0211, 0.6583, 0.0786], ["In", 0.8478, 0.1571, 0.9829], ["O", 0.2092, 0.9167, 0.9487], ["O", 0.3326, 0.4471, 0.7922], ["O", 0.3767, 0.9551, 0.4775], ["In", 0.5001, 0.8218, 0.8374], ["O", 0.5322, 0.0526, 0.1454], ["O", 0.7292, 0.9901, 0.9422], ["In", 0.6298, 0.0797, 0.7894], ["In", 0.6296, 0.1839, 0.2043], ["In", 0.9586, 0.665, 0.7652], ["O", 0.8867, 0.6163, 0.1752], ["O", 0.9568, 0.0102, 0.0013], ["O", 0.9514, 0.4267, 0.9869], ["O", 0.7624, 0.6591, 0.6357], ["O", 0.9128, 0.4913, 0.7312]]}, "structure_after_r2scan": {"lattice_angstrom": [[11.809, -0.192, 0.018], [-0.192, 11.662, 0.08], [0.018, 0.08, 11.427]], "sites_fractional": [["O", 0.1087, 0.4558, 0.4117], ["O", 0.9978, 0.1266, 0.2952], ["O", 0.511, 0.7778, 0.3131], ["O", 0.5549, 0.4751, 0.7107], ["O", 0.9197, 0.667, 0.9514], ["Ga", 0.6532, 0.2497, 0.5136], ["Ga", 0.0789, 0.3647, 0.0783], ["O", 0.6286, 0.9967, 0.3911], ["O", 0.9436, 0.3405, 0.301], ["In", 0.5334, 0.4767, 0.1568], ["O", 0.5777, 0.7704, 0.5238], ["O", 0.5689, 0.5287, 0.3435], ["Ga", 0.8452, 0.7552, 0.2425], ["O", 0.1805, 0.7005, 0.0441], ["Ga", 0.4644, 0.4231, 0.4036], ["O", 0.6716, 0.1946, 0.9253], ["Ga", 0.634, 0.7196, 0.0371], ["O", 0.1424, 0.5347, 0.6164], ["O", 0.2266, 0.7587, 0.4935], ["Ga", 0.8571, 0.2067, 0.3077], ["Ga", 0.6956, 0.802, 0.6333], ["In", 0.1382, 0.2149, 0.6683], ["Ga", 0.3925, 0.7269, 0.2244], ["In", 0.4257, 0.3629, 0.6547], ["Ga", 0.0196, 0.0803, 0.4551], ["O", 0.506, 0.2936, 0.4926], ["O", 0.0161, 0.8171, 0.1259], ["O", 0.1654, 0.3145, 0.2189], ["Ga", 0.2675, 0.8909, 0.5949], ["O", 0.161, 0.0081, 0.1536], ["In", 0.2264, 0.7768, 0.8412], ["O", 0.7977, 0.1445, 0.1663], ["O", 0.0599, 0.9315, 0.4722], ["In", 0.9805, 0.9094, 0.65], ["O", 0.1258, 0.6226, 0.8334], ["Ga", 0.7761, 0.9688, 0.4223], ["In", 0.1321, 0.0892, 0.9858], ["O", 0.8569, 0.1096, 0.456], ["O", 0.3585, 0.1511, 0.3035], ["O", 0.8958, 0.8289, 0.7879], ["Ga", 0.8554, 0.6704, 0.4986], ["Ga", 0.9578, 0.3714, 0.8379], ["In", 0.3488, 0.0596, 0.7841], ["In", 0.3507, 0.0293, 0.1716], ["O", 0.0787, 0.5191, 0.1514], ["In", 0.3321, 0.302, 0.9146], ["O", 0.7252, 0.4418, 0.8893], ["O", 0.6348, 0.3339, 0.1236], ["O", 0.3762, 0.6899, 0.8528], ["O", 0.5317, 0.8326, 0.0332], ["In", 0.2432, 0.5756, 0.4646], ["O", 0.4841, 0.4078, 0.9709], ["In", 0.8128, 0.5296, 0.0221], ["Ga", 0.5906, 0.9796, 0.0211], ["In", 0.4807, 0.5527, 0.8541], ["O", 0.3175, 0.8554, 0.1793], ["O", 0.8864, 0.2304, 0.8169], ["O", 0.7637, 0.7965, 0.0998], ["O", 0.387, 0.4958, 0.5149], ["O", 0.6849, 0.1307, 0.6247], ["In", 0.9782, 0.9904, 0.1883], ["Ga", 0.6239, 0.3353, 0.9584], ["O", 0.141, 0.8495, 0.6995], ["In", 0.7295, 0.4846, 0.7033], ["O", 0.2263, 0.4082, 0.0159], ["O", 0.0268, 0.2207, 0.0324], ["O", 0.9805, 0.7252, 0.5858], ["O", 0.3226, 0.1851, 0.0676], ["O", 0.3624, 0.8863, 0.7308], ["O", 0.1426, 0.1838, 0.4498], ["In", 0.3199, 0.1367, 0.4797], ["O", 0.7053, 0.2448, 0.3607], ["O", 0.8121, 0.8806, 0.5514], ["O", 0.7558, 0.6986, 0.3724], ["In", 0.8618, 0.8591, 0.9598], ["Ga", 0.0885, 0.3023, 0.3582], ["O", 0.1067, 0.3585, 0.7925], ["O", 0.4428, 0.2217, 0.7846], ["Ga", 0.5158, 0.894, 0.434], ["O", 0.247, 0.0522, 0.626], ["O", 0.8547, 0.9086, 0.2941], ["O", 0.2165, 0.1629, 0.842], ["O", 0.2873, 0.2776, 0.5876], ["O", 0.7504, 0.3459, 0.5943], ["Ga", 0.0772, 0.7772, 0.4586], ["Ga", 0.3091, 0.2688, 0.2045], ["O", 0.4057, 0.3857, 0.2554], ["In", 0.8579, 0.2036, 0.6349], ["Ga", 0.0097, 0.4591, 0.5676], ["Ga", 0.1861, 0.4962, 0.767], ["Ga", 0.6022, 0.674, 0.3943], ["O", 0.2833, 0.6252, 0.2903], ["O", 0.4947, 0.0079, 0.888], ["O", 0.9987, 0.0875, 0.6359], ["In", 0.2561, 0.5509, 0.1218], ["Ga", 0.1789, 0.8538, 0.095], ["O", 0.6654, 0.5817, 0.1025], ["O", 0.8951, 0.52, 0.4794], ["In", 0.9705, 0.5218, 0.3095], ["O", 0.9816, 0.7071, 0.3549], ["O", 0.6286, 0.8967, 0.733], ["O", 0.0009, 0.3042, 0.5801], ["O", 0.6139, 0.6802, 0.879], ["O", 0.427, 0.6159, 0.1116], ["Ga", 0.0248, 0.6585, 0.0767], ["In", 0.8464, 0.1553, 0.9851], ["O", 0.2129, 0.9244, 0.9472], ["O", 0.3308, 0.4487, 0.7904], ["O", 0.3827, 0.9557, 0.4783], ["In", 0.499, 0.8221, 0.8367], ["O", 0.5287, 0.053, 0.1443], ["O", 0.7303, 0.9899, 0.9443], ["In", 0.6349, 0.0759, 0.7887], ["In", 0.6285, 0.1776, 0.2157], ["In", 0.9681, 0.665, 0.7667], ["O", 0.8873, 0.6118, 0.1754], ["O", 0.9563, 0.01, 0.0024], ["O", 0.9472, 0.4201, 0.9903], ["O", 0.7575, 0.6559, 0.634], ["O", 0.9158, 0.4905, 0.7296]]}, "run_times": ["r²SCAN and HSE06 on the channel's crystal in our DFT code (8 atoms): 227 s on 16 vCPUs (AMD EPYC).", "melt, quench and vibrations of the glass with PET-MAD, 6 runs (120 atoms): 2,327 to 3,367 s each on 4 vCPUs (AMD EPYC).", "r²SCAN relaxation of the glass in our DFT code, 6 runs (120 atoms): 232 to 1,152 s each on 16 vCPUs (Intel Xeon).", "levels of the glass in our DFT code, once with HSE06 and twice with dielectric-dependent PBE0, 6 runs (120 atoms): 432 to 742 s each on 16 vCPUs (AMD EPYC, Intel Xeon).", "melt and quench of the insulator on the channel with PET-MAD, 10 runs (249 atoms): 565 to 1,381 s each on 16 vCPUs (AMD EPYC, Intel Xeon).", "r²SCAN relaxation of the stack in our DFT code, 10 runs (249 atoms): 275 to 1,226 s each on 16 vCPUs (AMD EPYC, Intel Xeon)."]}